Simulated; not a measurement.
{"formula": "HfCo2Ni", "space_group": "P4/mmm", "property": "magnetic moments under pressure", "method": {"name": "r²SCAN, from cells of slightly less and more volume with the shape and atoms relaxed, at 0 K", "program": "dft", "known_error": "In our tests of r²SCAN on three strongly magnetic metals, the net moment's fall with pressure was within 12% of the measured one in two of them, but three times too small in YFe₂, and in 29 crystals whose d ln m/d ln V was 1 or more, another meta-GGA found no magnetic order in half, and typically differed by a factor of two in the rest."}, "notes": ["The values leave out spin–orbit coupling.", "The remaining notes are on the crystal's structure and ground state.", "r²SCAN puts the magnetic metals Cr, Fe and Co too low in energy beside many of their compounds, so one that has been made can seem unstable, most of all where that element is among its competing phases.", "r²SCAN can give a metal moments that are too large, or that the real one lacks, and can choose the wrong order."], "structure": {"cell": {"a": 3.649, "c": 3.84}, "sites": [["Hf", "1a", 0, 0, 0], ["Co", "2e", 0, 0.5, 0.5], ["Ni", "1c", 0.5, 0.5, 0]], "relaxed_in": "r²SCAN", "starting_structure": "a calculated one from the Alexandria database"}, "values": {"log_moment_slope_with_log_volume": 1.4, "hydrostatic_bulk_modulus_GPa": 173}, "ground_state": {"method": "r²SCAN", "program": "dft", "energy_above_hull_meV_per_atom": 95, "magnetic_order": "ferromagnetic"}, "notes_on_the_results": {"notes": ["With 2% less and more volume (steps of 0.02 in ln V), and the shape and atoms relaxed, in the same magnetic order, the pressure changes by +3.61 and −3.31 GPa, which is a bulk modulus of 173 GPa. Each 1% of volume changes a by 0.24% and c by 0.51%.", "The integral of the spin density's size, which is 0.86 μB per atom, changes by −2.74% when squeezed and by +2.84% when stretched, so d ln m/d ln V is 1.40. The net moment changes by −0.016 and +0.011 μB per formula unit."]}, "run_times": {"this_property": ["r²SCAN relaxation in a fixed cell, 7 runs (4 atoms, 3,888 k-points, spin-polarised, 1 step): 37 s to 1.7 min each on 16 vCPUs, summing to 6.3 min."]}}